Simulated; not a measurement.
{"formula": "Mo3Ni3C", "space_group": "Fd-3m", "property": "relaxed structure and formation energy", "method": {"name": "r²SCAN", "program": "dft", "known_error": "On magnetic metals in our tests, it missed measured formation enthalpies by 0.08 eV per atom and volumes by 2% on average. Its competing phases and elements may have used one too. Put on one zero, their energies agreed within 0.13 meV per atom in nine of ten, but about one magnetic run in fifty ended in another state."}, "notes": ["A learned potential took the relaxation's first steps, and DFT finished it. No distortion of lower symmetry was looked for, except any that an order of spins or orbitals brings, so the crystal may be unstable against one.", "The hull is built from a list of measured and predicted phases of these elements, in the same method. Most of those were relaxed by a learned potential and then loosely by DFT, which in a few left the potential's cell as it was.", "In our tests the cohesive energies of 22 transition metals missed by 0.4 eV per atom on average, and a compound carries its elements' errors in proportion.", "The states at the Fermi level are averaged over about 0.1 eV.", "A label such as Ni1 counts that element's sites, in the structure's order.", "The formation energy is relative to bcc Mo, ferromagnetic fcc Ni and graphite.", "Our list of phases has no other structure of this formula, so none was compared."], "caution": "Some of these results are doubtful; see the notes after them.", "structure": {"origin_choice": 2, "cell": {"a": 10.99}, "sites": [["Mo", "48f", 0.4197, 0.125, 0.125], ["Ni", "16c", 0, 0, 0], ["Ni", "32e", 0.2081, 0.2081, 0.2081], ["C", "16d", 0.5, 0.5, 0.5]], "relaxed_in": "r²SCAN", "before_relaxation": {"source": "a calculated one from the Materials Project", "space_group": "Fd-3m", "origin_choice": 2, "cell": {"a": 11.068}, "sites": [["Mo", "48f", 0.422, 0.125, 0.125], ["Ni", "16c", 0, 0, 0], ["Ni", "32e", 0.2083, 0.2083, 0.2083], ["C", "16d", 0.5, 0.5, 0.5]]}}, "values": {"formation_energy_eV_per_atom": -0.044, "energy_above_hull_meV_per_atom": 45, "cohesive_energy_eV_per_atom": 5.54, "band_gap_eV": 0.0, "states_at_fermi_level_per_eV_per_atom": 1.1, "unenhanced_sommerfeld_coefficient_mJ_per_K2_per_mol_of_atoms": 2.6, "density_g_per_cm3": 9.53, "volume_Å3_per_atom": 11.85, "magnetic_order": "ferromagnetic", "kind_of_order_is_decided_in_this_method": false, "net_moment_μB_per_formula_unit": 0.69, "dimensions_of_bonding": 3, "is_polar": false, "nearest_neighbours_Å": {"Mo–C": 2.13, "Ni–Ni": 2.38}, "neighbours": {"Mo": "2 C at 2.13 Å (131° apart), 6 Ni (2 at 2.63, 2 at 2.66 and 2 at 2.69 Å) and 8 Mo (4 at 2.83 and 4 at 3.19 Å)", "Ni1": "6 Ni at 2.38 Å and 6 Mo at 2.69 Å [icosahedron]", "Ni2": "6 Ni (3 at 2.38 and 3 at 2.58 Å) and 6 Mo (3 at 2.63 and 3 at 2.66 Å) [icosahedron]", "C": "6 Mo at 2.13 Å [CMo₆ octahedron, angles 83 to 97°]"}, "lowest_mixture_of_other_formulas": [{"formula": "Mo4Ni2C", "space_group": "Fd-3m", "share_of_atoms": 0.429, "formation_energy_eV_per_atom": -0.096, "structure_is_from": "the Materials Project"}, {"formula": "MoNi3", "space_group": "Pmmn", "share_of_atoms": 0.408, "formation_energy_eV_per_atom": -0.054, "structure_is_from": "the Materials Project"}, {"formula": "MoC", "space_group": "P-6m2", "share_of_atoms": 0.163, "formation_energy_eV_per_atom": -0.159, "structure_is_from": "the Materials Project"}], "energy_above_that_mixture_meV_per_atom": 45}, "notes_on_the_results": {"notes": ["The relaxed crystal is itself among the listed phases, one from the Materials Project, and the Materials Project or the COD lists a sample in its space group.", "The magnetic order is undecided, since the lowest states are too close to rank with confidence. DFT often gives a metal weak moments that the real one lacks, so this one's may not be real."]}, "run_times": {"relaxation_and_ground_state": ["The learned potential PET-OMat, first guess at the structure, which DFT may not use (28 atoms): 8 s on 4 vCPUs (Intel Xeon).", "r²SCAN single point, 2 runs (28 atoms): 12 s (5×5×5 k-mesh, light settings) and 23 s (3×3×3 k-mesh, spin-polarised) on 4 vCPUs (AMD EPYC).", "r²SCAN single point, 10 runs: from 10 s (28 atoms, 5×5×5 k-mesh, spin-polarised, light settings) to 72 s (56 atoms, 64 k-points, spin-polarised, light settings) on 16 vCPUs (AMD EPYC), summing to 4.8 min.", "r²SCAN relaxation, 2 runs (28 atoms, 5×5×5 k-mesh, spin-polarised): 46 s (7 steps) and 49 s (8 steps) on 16 vCPUs (AMD EPYC).", "r²SCAN single point (28 atoms, 5×5×5 k-mesh, spin-polarised, light settings): 3.5 min on 16 vCPUs (AMD EPYC).", "r²SCAN single point with band energies (28 atoms, 7×7×7 k-mesh, bands at 47 k-points, spin-polarised): 40 s on 16 vCPUs (AMD EPYC).", "Together these used 2.9 vCPU-hours."]}}